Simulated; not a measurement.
{"material": "amorphous SiO₂/largely crystalline HfO₂ with an oxide layer of 50% Sm and 50% Sr", "family": "dipole layers between amorphous silica and largely crystalline hafnia", "design": {"dopant": "Sm", "codopant": "Sr", "share": 50}, "added_cations_1e14_per_cm2": {"Sm": 3.63, "Sr": 3.63}, "method": "Learned potentials made this structure. NEP89 quenched the two films, and PET-MAD relaxed them, and then, with every mass set to 25 u, melted the middle of the stack at 5000 K, held it at 3200 K for 4.5 ps, cooled it to 1400 K in 9 ps and then to 100 K, and relaxed it. r²SCAN in our DFT code at 500 eV (PAW, Γ point, dipole correction) then relaxed it for up to 12 steps, towards 0.12 eV/Å. Atoms tagged 0 stayed where the potentials put them, and those tagged 2 moved as one body. The undoped stacks' and crystalline oxides' values were calculated beforehand in our DFT code, with the same PAW files. A threshold shift is the vacuum step of a blank, which is the same stack with a layer of HfO₂, less this stack's. The learned potential is poor for open 4f shells, so it melted Y in place of Sm, and only the DFT relaxation tells the two apart. There Sm is trivalent, with its 4f electrons held in the core, so their levels are left out of the gap.", "check_against_measurements": "This method missed its check: for six elements, differences between mean shifts were 0.32 V off, where 0.25 was allowed and predicting no change gives 0.44. That supports a large change's direction, and not its size. The other quantities are unchecked. No measured shift was compared for Sm. Measured with Sr alone, in other stacks: the most negative of five caps of unknown dose (Kirsch et al., Applied Physics Letters, 2008), whose shifts were 0.25 to 0.6 V in size (Sivasubramani et al., VLSI Symposium 2007).", "limits": "There is no silicon channel, gate metal or fixed charge, and the layer was put at the interface by hand. The potentials have no explicit long-range electrostatics. PET-MAD's energies favour large dipoles more than r²SCAN's do, so it probably exaggerates differences between layers. The slab's free faces can set its gap. The melt's height is fixed by an assumed volume for each oxide, which the added thickness mostly repeats.", "note": "This is one small glass. Its step scatters from glass to glass by 0.6 to 1.2 V, depending on the layer, so only the mean of many is a prediction. A state's shares are as our DFT code divides it among the atoms, and another division would give other shares.", "caution": "Some of these results are doubtful; see the notes after them.", "zero_of_the_shifts": "The blank only adds HfO₂ to HfO₂, which should shift nothing, yet its vacuum step lies 0.26 ± 0.05 V from that of the stack with no layer, for an unknown cause. So the zero of these shifts is unsure by about that much, and those from the blank were mostly more negative than the measured ones.", "threshold_shift_of_all_cells_V": {"mean": -0.923, "standard_error": 0.067, "cells": 128, "mean_from_the_stack_with_no_layer": -0.659}, "r2SCAN": {"vacuum_step_hafnia_less_silica_eV": 0.342, "slab_gap_eV": 3.561, "highest_filled_state_shares": {"O": 0.93, "Si": 0.0, "Hf": 0.01, "Sr": 0.0, "Sm": 0.06}, "lowest_empty_state_shares": {"O": 0.74, "Si": 0.24, "Hf": 0.0, "Sr": 0.02, "Sm": 0.0}, "threshold_shift_V": -1.293, "largest_force_left_eV_per_angstrom": 0.108, "dopants": {"Sm": {"effective_coordination_number": 4.92, "oxygen_bond_angstrom": 2.316, "share_of_its_oxygens_on_Si": 0.22, "share_of_its_oxygens_on_Hf": 0.72}, "Sr": {"effective_coordination_number": 5.28, "oxygen_bond_angstrom": 2.524, "share_of_its_oxygens_on_Si": 0.57, "share_of_its_oxygens_on_Hf": 0.43}}, "Si_O_Si_bridges": 45, "oxygens_on_one_Si": 7, "O_O_bonds": 0}, "structure_from_the_learned_potentials": {"cell_angstrom": [10.5, 10.5, 29.0], "elements": "O O O O Si O O Si O O O Si O O Si O O Si O O O O O O O O O O Si O Si O Si O O Si O Si O O O O Si O Si O O Si O O Si Si Si O O Si O O O O O Si Si O Si Si O Si Si Si O O O O O O O O O O Hf Hf Hf Hf Hf O Hf O O Hf Hf O O O O O O O O Hf O O O Hf Hf O Hf O O Hf Hf O Hf O O Hf O O O O O O Hf O O Hf Hf Hf O O Hf Hf Hf O Hf O O O O O O O O O O O Sr Sm O O Sr Sr Sr O O O O Sm O O Sm Sm", "tags": "010000101011000010001100101101100111011101101010101010001111111000110110212121212221211122121222221122121221111222212111122112112111222211111221111111111111111111", "positions_angstrom": [[1.927, 1.31, 7.543], [5.996, 8.761, 12.94], [3.949, 4.829, 5.772], [0.362, 1.265, 5.422], [1.901, 1.433, 5.91], [4.692, 8.739, 5.288], [6.944, 6.542, 12.191], [2.369, 4.428, 5.902], [9.42, 1.404, 11.727], [0.579, 6.617, 7.346], [0.079, 6.431, 11.743], [5.64, 7.159, 12.972], [9.398, 4.539, 7.123], [5.057, 4.369, 7.972], [8.849, 8.543, 5.967], [2.846, 0.21, 5.396], [0.546, 9.082, 11.82], [0.757, 1.27, 8.659], [10.086, 7.746, 5.246], [2.122, 8.178, 5.767], [5.888, 0.602, 11.747], [8.58, 4.825, 11.067], [7.41, 8.107, 5.335], [7.438, 3.297, 8.348], [3.584, 1.751, 10.78], [5.612, 6.641, 6.581], [4.864, 8.23, 9.739], [2.396, 8.153, 10.299], [5.364, 5.053, 6.542], [0.282, 3.815, 11.83], [3.08, 2.154, 12.305], [6.166, 9.104, 7.406], [8.04, 3.655, 6.871], [1.526, 1.598, 12.242], [0.133, 5.082, 9.453], [8.834, 8.239, 9.173], [9.86, 1.13, 7.855], [0.99, 8.963, 10.244], [3.848, 1.095, 13.271], [0.486, 2.349, 9.802], [2.357, 2.89, 5.348], [8.268, 9.511, 9.932], [7.427, 5.925, 10.794], [6.804, 4.389, 6.06], [0.246, 2.231, 11.473], [1.598, 4.3, 7.357], [3.821, 9.5, 12.04], [5.981, 8.136, 6.098], [5.853, 2.538, 10.001], [1.528, 5.65, 5.147], [5.033, 10.286, 12.998], [9.491, 1.085, 6.268], [6.078, 3.867, 9.122], [8.904, 10.156, 5.816], [3.611, 9.394, 7.594], [0.962, 7.053, 5.828], [3.184, 3.689, 12.687], [10.41, 8.04, 9.521], [7.994, 6.932, 9.675], [1.058, 10.393, 9.499], [6.215, 5.1, 10.112], [5.042, 1.199, 10.46], [3.834, 8.2, 11.038], [8.875, 8.168, 7.542], [4.966, 9.235, 8.485], [0.256, 5.11, 7.861], [4.331, 6.931, 11.933], [10.183, 5.066, 11.016], [3.306, 9.262, 5.994], [0.516, 7.646, 12.728], [5.203, 0.212, 9.192], [8.444, 2.309, 6.048], [2.539, 6.584, 23.791], [2.424, 0.453, 20.178], [2.534, 1.334, 23.794], [2.86, 1.027, 16.463], [6.036, 9.024, 23.85], [9.203, 2.508, 19.681], [4.284, 1.374, 21.84], [9.629, 9.299, 16.621], [9.537, 5.213, 22.319], [4.287, 2.627, 23.424], [0.788, 7.876, 23.421], [6.466, 0.991, 15.983], [7.785, 7.877, 23.421], [0.512, 0.556, 17.988], [9.698, 4.045, 18.403], [9.486, 0.069, 20.174], [7.786, 1.377, 21.839], [0.787, 2.626, 23.422], [0.675, 1.593, 19.755], [2.537, 9.024, 23.853], [3.922, 9.577, 18.523], [0.788, 4.098, 22.033], [0.783, 1.375, 21.838], [2.537, 3.775, 23.851], [9.535, 6.581, 23.792], [7.784, 6.626, 21.837], [5.747, 2.77, 15.681], [2.261, 9.884, 17.494], [6.035, 6.583, 23.791], [9.537, 3.772, 23.845], [7.792, 4.742, 18.187], [2.539, 10.463, 22.325], [9.635, 0.872, 16.249], [6.036, 1.334, 23.794], [6.036, 5.213, 22.32], [8.007, 0.854, 17.676], [1.01, 3.311, 18.984], [7.707, 6.205, 19.543], [4.398, 0.831, 19.507], [7.786, 9.349, 22.034], [6.037, 10.463, 22.324], [9.537, 9.021, 23.845], [6.037, 3.775, 23.848], [7.515, 1.44, 19.638], [4.284, 6.624, 21.834], [1.117, 8.531, 18.779], [5.931, 5.418, 20.266], [5.52, 10.467, 14.56], [0.743, 5.165, 14.601], [4.286, 4.097, 22.034], [4.286, 7.875, 23.421], [1.915, 8.734, 16.021], [3.487, 2.531, 18.831], [7.787, 2.627, 23.422], [9.787, 9.295, 18.618], [4.04, 2.661, 16.808], [4.287, 9.347, 22.035], [2.823, 5.38, 20.103], [0.853, 3.51, 15.586], [4.435, 4.166, 19.569], [9.538, 10.462, 22.322], [0.79, 9.349, 22.035], [2.537, 5.212, 22.321], [7.786, 4.099, 22.032], [6.131, 10.422, 20.205], [8.31, 6.281, 15.716], [5.902, 2.583, 19.839], [9.571, 5.247, 20.168], [0.515, 1.615, 14.935], [9.537, 1.33, 23.794], [0.786, 6.624, 21.837], [4.724, 4.546, 17.683], [0.291, 5.575, 17.544], [5.32, 1.098, 17.643], [4.73, 7.759, 19.709], [2.956, 5.468, 13.891], [8.197, 0.739, 14.919], [5.174, 6.384, 14.312], [8.411, 9.82, 12.814], [8.107, 1.278, 9.778], [1.963, 10.184, 14.114], [2.806, 3.835, 15.667], [9.728, 2.946, 16.704], [1.969, 7.387, 13.331], [9.918, 8.087, 13.804], [6.534, 5.681, 16.523], [6.522, 7.103, 18.225], [9.154, 7.599, 19.272], [0.868, 6.461, 19.515], [10.206, 7.043, 15.787]]}, "structure_after_r2SCAN": {"cell_angstrom": [10.5, 10.5, 29.0], "elements": "O O O O Si O O Si O O O Si O O Si O O Si O O O O O O O O O O Si O Si O Si O O Si O Si O O O O Si O Si O O Si O O Si Si Si O O Si O O O O O Si Si O Si Si O Si Si Si O O O O O O O O O O Hf Hf Hf Hf Hf O Hf O O Hf Hf O O O O O O O O Hf O O O Hf Hf O Hf O O Hf Hf O Hf O O Hf O O O O O O Hf O O Hf Hf Hf O O Hf Hf Hf O Hf O O O O O O O O O O O Sr Sm O O Sr Sr Sr O O O O Sm O O Sm Sm", "tags": "010000101011000010001100101101100111011101101010101010001111111000110110212121212221211122121222221122121221111222212111122112112111222211111221111111111111111111", "positions_angstrom": [[1.927, 1.31, 7.543], [5.943, 8.736, 12.806], [3.949, 4.829, 5.772], [0.362, 1.265, 5.422], [1.901, 1.433, 5.91], [4.692, 8.739, 5.288], [6.908, 6.488, 12.194], [2.369, 4.428, 5.902], [9.393, 1.447, 11.75], [0.579, 6.617, 7.346], [0.054, 6.472, 11.672], [5.576, 7.142, 12.886], [9.398, 4.539, 7.123], [5.057, 4.369, 7.972], [8.849, 8.543, 5.967], [2.846, 0.21, 5.396], [0.58, 9.119, 11.741], [0.757, 1.27, 8.659], [10.086, 7.746, 5.246], [2.122, 8.178, 5.767], [5.836, 0.569, 11.722], [8.579, 4.816, 11.042], [7.41, 8.107, 5.335], [7.438, 3.297, 8.348], [3.538, 1.699, 10.672], [5.612, 6.641, 6.581], [4.868, 8.208, 9.704], [2.381, 8.098, 10.18], [5.364, 5.053, 6.542], [0.301, 3.844, 11.814], [3.067, 2.135, 12.201], [6.166, 9.104, 7.406], [8.04, 3.655, 6.871], [1.508, 1.599, 12.211], [0.134, 5.07, 9.443], [8.819, 8.259, 9.172], [9.86, 1.13, 7.855], [1.003, 8.956, 10.18], [3.816, 1.073, 13.168], [0.448, 2.336, 9.803], [2.357, 2.89, 5.348], [8.256, 9.548, 9.901], [7.423, 5.918, 10.792], [6.804, 4.389, 6.06], [0.226, 2.256, 11.484], [1.598, 4.3, 7.357], [3.748, 9.463, 11.936], [5.981, 8.136, 6.098], [5.841, 2.535, 10.004], [1.528, 5.65, 5.147], [4.924, 10.213, 12.925], [9.491, 1.085, 6.268], [6.071, 3.858, 9.122], [8.904, 10.156, 5.816], [3.611, 9.394, 7.594], [0.962, 7.053, 5.828], [3.223, 3.671, 12.519], [10.395, 8.056, 9.477], [7.987, 6.96, 9.702], [1.084, 10.386, 9.446], [6.224, 5.104, 10.084], [5.023, 1.182, 10.43], [3.791, 8.153, 10.964], [8.875, 8.168, 7.542], [4.966, 9.235, 8.485], [0.256, 5.11, 7.861], [4.296, 6.88, 11.832], [10.177, 5.083, 11.004], [3.306, 9.262, 5.994], [0.498, 7.7, 12.649], [5.224, 0.216, 9.154], [8.444, 2.309, 6.048], [2.18, 6.551, 23.651], [2.05, 0.437, 20.026], [2.176, 1.302, 23.654], [2.636, 0.949, 16.333], [5.678, 8.991, 23.71], [8.789, 2.475, 19.538], [3.925, 1.342, 21.7], [9.463, 9.426, 16.321], [9.178, 5.18, 22.18], [3.928, 2.595, 23.284], [0.429, 7.844, 23.281], [6.175, 0.809, 15.912], [7.427, 7.844, 23.281], [0.179, 0.61, 17.831], [9.254, 3.999, 18.332], [9.154, 0.038, 20.032], [7.427, 1.344, 21.699], [0.428, 2.594, 23.282], [0.302, 1.563, 19.631], [2.179, 8.992, 23.713], [3.574, 9.574, 18.426], [0.43, 4.065, 21.893], [0.424, 1.343, 21.698], [2.178, 3.743, 23.711], [9.177, 6.548, 23.652], [7.425, 6.594, 21.697], [5.412, 2.529, 15.482], [1.915, 9.861, 17.409], [5.676, 6.551, 23.651], [9.178, 3.74, 23.705], [7.459, 4.876, 18.039], [2.18, 10.43, 22.185], [9.386, 1.026, 16.062], [5.678, 1.302, 23.654], [5.678, 5.18, 22.18], [7.76, 0.579, 17.629], [0.609, 3.302, 18.88], [7.346, 6.294, 19.419], [4.035, 0.824, 19.416], [7.428, 9.317, 21.894], [5.678, 10.431, 22.184], [9.179, 8.988, 23.705], [5.679, 3.742, 23.708], [7.119, 1.36, 19.513], [3.926, 6.592, 21.694], [0.667, 8.558, 18.535], [5.588, 5.418, 20.116], [5.214, 10.215, 14.549], [0.546, 5.256, 14.487], [3.928, 4.065, 21.894], [3.928, 7.842, 23.282], [1.748, 8.686, 15.926], [3.154, 2.508, 18.685], [7.428, 2.595, 23.282], [9.303, 9.405, 18.336], [3.781, 2.602, 16.671], [3.928, 9.315, 21.895], [2.516, 5.379, 19.929], [0.534, 3.8, 15.726], [4.131, 4.144, 19.408], [9.18, 10.43, 22.182], [0.432, 9.316, 21.895], [2.178, 5.18, 22.181], [7.428, 4.067, 21.892], [5.768, 10.38, 20.089], [8.036, 6.567, 15.574], [5.56, 2.573, 19.756], [9.193, 5.288, 20.017], [0.314, 1.83, 14.945], [9.178, 1.298, 23.654], [0.427, 6.591, 21.697], [4.471, 4.477, 17.525], [0.054, 5.327, 17.252], [5.106, 1.086, 17.62], [4.283, 7.695, 19.586], [2.828, 5.414, 13.827], [7.882, 0.779, 14.804], [5.054, 6.425, 14.231], [8.31, 9.84, 12.797], [8.115, 1.316, 9.804], [1.876, 10.318, 14.149], [2.52, 3.836, 15.613], [9.224, 3.0, 16.587], [1.938, 7.425, 13.252], [9.843, 8.146, 13.652], [6.218, 5.895, 16.351], [6.125, 7.233, 18.162], [8.787, 7.618, 18.888], [0.545, 6.458, 19.336], [10.056, 7.191, 15.717]]}, "notes_on_the_results": {"known_limit": "Where our DFT code holds a lanthanide's 4f shell in the core, it uses pslibrary's PAW files with an added f projector. That projector was set by agreement with VASP, so a repeat in VASP isn't wholly independent. "}, "run_times": ["melt and quench of 2 cells with the learned potential PET-MAD, 64 runs (162 atoms): 2,085 to 5,682 s each on 4 vCPUs (AMD EPYC, Intel Xeon).", "r²SCAN relaxation in our DFT code, 128 runs (162 atoms): 158 to 825 s each on 16 vCPUs (AMD EPYC, Intel Xeon).", "HSE06 single point in our DFT code, 4 runs (162 atoms): 717 to 1,024 s each on 16 vCPUs (Intel Xeon)."]}